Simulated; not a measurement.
{"formula": "CoRh9Pt2", "space_group": "P4/mmm", "property": "magnetic ground state among collinear orders", "method": {"name": "r²SCAN", "program": "dft", "known_error": "On metals of V to Ni other than oxides and halides in our tests, it told rightly whether a magnet has a net moment or is an antiferromagnet in 82 of 96, made strong magnets' net moments 14% too large on average, and gave moments to 13 of 22 that have no magnetic order. Its competing phases and elements may have used any of our builds. Put on one zero, their energies agreed within 0.13 meV per atom in nine of ten, but about one magnetic run in fifty ended in another state."}, "notes": ["The moments are spins alone, and a site's is that within a sphere whose radius is about 0.4 of its atom's shortest bond.", "A label such as Rh1 counts that element's sites, in the structure's order.", "The values with spin–orbit coupling rest on a further run, with no atom moved and the spins started along c. All the others leave it out.", "Moments that are too large can reverse the polarisation's sign, as they do in iron.", "r²SCAN puts the magnetic metals Cr, Fe and Co too low in energy beside many of their compounds, so one that has been made can seem unstable, most of all where that element is among its competing phases.", "In our tests r²SCAN made most magnetic metals' net moments too large, a few by over half. A weak moment can be several times too large, and even a large one may not be real."], "caution": "Some of these results are doubtful; see the notes after them.", "values": {"magnetic_order": "ferromagnetic", "kind_of_order_is_decided_in_this_method": false, "net_moment_μB_per_formula_unit": 4.06, "magnetisation_T": 0.29, "site_moments_μB": {"Co": 2.3, "Rh1": 0.37, "Rh2": -0.16, "Rh3": 0.08, "Rh4": 0.42}, "spin_polarisation_at_fermi_level_percent": -6, "with_spin_orbit": {"sizes_of_spin_moments_μB": {"Co": 2.29, "Rh": {"from": 0.04, "to": 0.39}}, "net_spin_moment_μB_per_formula_unit": 3.77}, "without_it_on_the_same_k_points": {"sizes_of_spin_moments_μB": {"Co": 2.29, "Rh": {"from": 0.01, "to": 0.4}}, "net_spin_moment_μB_per_formula_unit": 3.55}, "list_of_orders": [{"order": "parallel spins", "energy_meV_per_magnetic_atom": 0}, {"order": "spins opposed in none of the Co–Co pairs at 3.82 Å and all at 11.39 Å", "energy_meV_per_magnetic_atom": 5.5}, {"order": "spins opposed in 1/4 of the Co–Co pairs at 3.82 Å and none at 11.39 Å", "energy_meV_per_magnetic_atom": 33}, {"order": "spins opposed in half of the Co–Co pairs at 3.82 Å and none at 11.39 Å", "energy_meV_per_magnetic_atom": 72}, {"order": "spins opposed in all of the Co–Co pairs at 3.82 Å and all at 11.39 Å", "energy_meV_per_magnetic_atom": 136}]}, "structure": {"cell": {"a": 3.817, "c": 11.391}, "sites": [["Co", "1a", 0, 0, 0], ["Rh", "1c", 0.5, 0.5, 0], ["Rh", "2e", 0, 0.5, 0.5], ["Rh", "2h", 0.5, 0.5, 0.3311], ["Rh", "4i", 0, 0.5, 0.16], ["Pt", "2g", 0, 0, 0.3317]], "relaxed_in": "r²SCAN", "starting_structure": "a calculated one from the Alexandria database"}, "ground_state": {"method": "r²SCAN", "program": "dft", "energy_above_hull_meV_per_atom": 32}, "notes_on_the_results": {"notes": ["By their coarse meshes of k-points, the list's energies can be several meV off.", "The polarisation is averaged over about 0.1 eV, and is negative since it favours the minority spin.", "The magnetic order is undecided, since the lowest states are too close to rank with confidence. One of them has opposed spins and no net moment, and the values are for another.", "This is the lowest state found from nine collinear starts. The list's distances and energies, per Co, are from rougher runs with fewer k-points, on the structure relaxed from parallel spins. With the two compared states relaxed and with the full k-points, the best other state lies 2.8 meV per Co higher. The list leaves out further states, from +82 up."]}}